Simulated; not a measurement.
{"formula": "Mg3B7O13Cl", "space_group": "F-43c", "property": "band gap", "method": {"name": "HSE06, without phonons or spin–orbit coupling, but for the values that name the coupling", "program": "dft"}, "notes": ["The remaining notes are on the crystal's structure and ground state.", "A real form can lie above another if it is made at high pressure or temperature. DFT can also misrank two forms, as r²SCAN puts rutile above anatase, and hcp Co above bcc."], "structure": {"cell": {"a": 12.051}, "sites": [["Mg", "24c", 0, 0.25, 0.25], ["B", "24d", 0.25, 0, 0], ["B", "32e", 0.0804, 0.0804, 0.0804], ["O", "8a", 0, 0, 0], ["O", "96h", 0.0199, 0.098, 0.1808], ["Cl", "8b", 0.25, 0.25, 0.25]], "relaxed_in": "r²SCAN", "starting_structure": "a measured one from the Crystallography Open Database"}, "values": {"band_gap_eV": 7.98, "gap_type": "direct", "valence_top_at": "Γ", "conduction_bottom_at": "Γ", "least_direct_gap_eV": 7.98, "band_gap_with_spin_orbit_eV": 7.98}, "ground_state": {"method": "r²SCAN", "program": "dft", "energy_above_hull_meV_per_atom": 8, "band_gap_eV": 6.91, "magnetic_order": "none"}, "notes_on_the_results": {"notes": ["Spin–orbit coupling doesn't change the gap in r²SCAN on this structure, and so is taken not to change HSE06's.", "The remaining notes are on the crystal's structure and ground state.", "The crystal lies 8 meV per atom above another structure of this formula, one from the Materials Project in space group Pca2_1."], "on_the_method": {"known_error": "In our tests on 19 crystals other than halides to which it gave over 6 eV, HSE06 missed the measured gap, mostly an edge of absorption, by 0.65 eV on average, and was usually too narrow."}}, "run_times": {"this_property": ["HSE06 single point with band energies (48 atoms, 16 k-points, bands at 3 k-points): 96 s on 16 vCPUs (AMD EPYC).", "r²SCAN+SOC single point with band energies (48 atoms, 3×3×3 k-mesh, with a search for the band edges over many further k-points): 83 s on 16 vCPUs (AMD EPYC).", "Together these used 48 vCPU-minutes.", "Of these, the runs added for a study of the band edges with spin–orbit coupling (methods run: r²SCAN+SOC) used 22 vCPU-minutes.", "A calculation may also rest on runs that weren't added for it."]}}